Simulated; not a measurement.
{"formula": "MgHg3Se4", "space_group": "P-43m", "property": "point defect", "of": {"defect": "interstitial H"}, "method": {"name": "DD-RSH-CAM supercell at one k-point, with the atoms held where r²SCAN+rVV10 left them after a search in PBEsol, and corrected for its size", "program": "VASP 6.6.1, with our DFT code for the band gap and the permittivities, and pydefect 0.10.1 for the correction", "known_error": "Hydrogen's levels were 0.13 eV from measured ones on average in eight semiconductors."}, "notes": ["Those differ slightly, which adds to the error of any difference between the runs, and can by itself fail a check.", "Charges from +1 to −1 were calculated, in a supercell of 48 atoms whose images lie 10.5 Å apart. There, at one mean-value k-point, away from Γ, VASP relaxed eleven defect structures with PBEsol, and then, with r²SCAN+rVV10, the best at each charge that the defect held. A relaxation stops, often at its first step in the second functional, once it is predicted to gain under 4 meV more in the first or 8 meV in the second, and that gain is counted. One that runs out of steps may have up to 50 meV left. The size correction (after Kumagai and Oba) uses a static permittivity of 18.2, from our DFT code's perturbation theory with r²SCAN. That functional gives this crystal a direct gap of only 0.33 eV, so the permittivity is a rough one, from a coarse k-mesh that avoids the points of high symmetry.", "A shallow level's depth isn't the hybrid's own, since the model takes its mass and permittivity from the study in r²SCAN.", "The remaining notes are on the crystal's structure and ground state.", "The ground state's two gaps alone don't show whether spin–orbit coupling has inverted the bands."], "caution": "Some of these results are doubtful; see the notes after them.", "values": {"host_band_gap_eV": 1.04, "stable_charges": [1, 0], "transition_levels": [{"charges": "+1/0", "above_valence_band_eV": 1.04, "below_conduction_band_eV": 0.0, "kind": "shallow donor"}]}, "structure": {"cell": {"a": 6.089}, "sites": [["Mg", "1a", 0, 0, 0], ["Hg", "3c", 0, 0.5, 0.5], ["Se", "4e", 0.2437, 0.2437, 0.2437]], "relaxed_in": "r²SCAN+rVV10", "starting_structure": "a calculated one, made by putting other elements into a structure from the Materials Project or the Crystallography Open Database and relaxing it with the learned potential PET-OMat"}, "ground_state": {"method": "r²SCAN+rVV10", "program": "our DFT code", "energy_above_hull_meV_per_atom": 37, "magnetic_order": "none"}, "notes_on_the_results": {"notes": ["VASP then ran DD-RSH-CAM on two of the defect's structures and on the perfect cell, with the atoms held. Those are the states that were stable in r²SCAN or might become so, and the hybrid hasn't tested any other charge. The valence-band top is the perfect cell's highest level, moved by r²SCAN's step from its k-point to the true top, and the gap of 1.0 eV is DD-RSH-CAM's by our DFT code. These values leave out spin–orbit coupling, which narrows the ground state's gap by 0.10 eV. DD-RSH-CAM's share of exact exchange falls from 100% at short range to 10% at long range, which is the inverse of the crystal's electronic permittivity, and is half way between at 0.4 Å.", "As the Fermi level rises through the gap, the defect's charge goes from +1 to 0. (+1/0) is shallow: no deeper state of its electron was found, and a hydrogen-like model with a calculated band mass of 0.072 free-electron masses binds it by under 0.01 eV. No negative state was found to be stable in the gap.", "Counting from the valence-band top, the study from r²SCAN+rVV10's energies, in HSE06's gap of 0.8 eV, has (+1/0) shallow, under 0.01 eV from the conduction-band bottom by a hydrogen-like model.", "At a charge of +1, it has 1 Se at 1.49 Å, and one Hg atom has moved 0.8 Å away from it.", "Only its likeliest places were calculated, so a lower one may have been missed. With so narrow a gap in r²SCAN the bands are far from parabolic, so the band mass is rough, and so is a shallow level's depth. Only the nearest neighbours are listed, so longer bonds may be left out.", "Another form of this crystal is 1 meV per atom lower, so this one may be unstable to a distortion that this supercell can't hold.", "The remaining notes are on the crystal's structure and ground state.", "In r²SCAN+rVV10, a gap as narrow as this crystal's is often half the real one, or less."]}, "run_times": {"this_property": ["Our DFT code, r²SCAN DFPT permittivity and Born charges with their ground state (8 atoms, 256 k-points, further k-points of its own for the field's response): 1.9 min on 4 vCPUs (Intel Xeon 6975P-C).", "Our DFT code, RPA@r²SCAN dielectric matrix at one q-point with its ground state (8 atoms, 4 k-points, 942 empty bands, 150 eV screening cutoff): 18 s on 16 vCPUs (AMD EPYC).", "Our DFT code, DD-RSH-CAM single point (8 atoms, 5×5×5 k-mesh): 56 s on 16 vCPUs (AMD EPYC).", "Our DFT code, DD-RSH-CAM's screened stand-in single point with band energies (8 atoms, 5×5×5 k-mesh, bands at 1 k-point): 71 s on 16 vCPUs (AMD EPYC).", "Our DFT code, r²SCAN single point, 2 runs (8 atoms): 5 s (54 k-points) and 7 s (256 k-points) on 4 vCPUs (AMD EPYC).", "Our DFT code, r²SCAN single point with band energies, 3 runs (8 atoms, 5×5×5 k-mesh): from 6 s (bands at 2 k-points) to 10 s (bands at 36 k-points) on 4 vCPUs (AMD EPYC), summing to 25 s.", "Our DFT code, HSE06 single point with band energies (8 atoms, 5×5×5 k-mesh, bands at 1 k-point): 47 s on 16 vCPUs (AMD EPYC).", "Our DFT code, r²SCAN single point with band energies (8 atoms, 5×5×5 k-mesh, bands at 4 k-points): 7 s on 4 vCPUs (AMD EPYC).", "Our DFT code, r²SCAN DFPT permittivity and Born charges with their ground state (8 atoms, 32 k-points): 3.6 min on 4 vCPUs (AMD EPYC).", "Our DFT code, r²SCAN DFPT Γ-point phonons with their ground state (8 atoms, 32 k-points): 11 min on 4 vCPUs (AMD EPYC).", "pydefect, finite-size charge corrections, 14 runs: 2 to 4 s each on 4 vCPUs (AMD EPYC), summing to 41 s.", "Its runs, timed or not, include those on the perfect crystal, and the semilocal search for the defect's structures."]}}